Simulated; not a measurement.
{"formula": "AgPdO2", "space_group": "C2/m", "property": "electric field gradients and quadrupole couplings", "method": {"name": "r²SCAN", "program": "dft", "known_error": "In our tests on 74 crystals, 83 quadrupole couplings of various elements lay typically 10% from the measured ones, and within 25% four times in five, though small ones can be far off."}, "notes": ["The gradients are for atoms at rest. Vzz is the tensor's principal value of largest size. A coupling is the size of eQVzz/h, for the isotope's tabulated quadrupole moment Q (Stone, IAEA, INDC(NDS)-0833, 2021). A site's number counts its element's sites in the structure's order.", "The remaining notes are on the crystal's structure and ground state.", "r²SCAN puts Cu's and Ag's filled d levels too high, so such a compound's gap is typically 0.8 to 1.5 eV too narrow, and can close."], "caution": "Some of these results are doubtful; see the notes after them.", "structure": {"cell": {"a": 13.091, "b": 3.027, "c": 6.171, "beta": 117.21}, "sites": [["Ag", "4i", 0.2273, 0, 0.7821], ["Pd", "2a", 0, 0, 0], ["Pd", "2d", 0, 0.5, 0.5], ["O", "4i", 0.0545, 0, 0.7426], ["O", "4i", 0.3935, 0, 0.8225]], "relaxed_in": "r²SCAN", "starting_structure": "a calculated one from the Alexandria database"}, "values": {"sites": {"Ag": {"Vzz_1e21_V_per_m2": -15.2, "asymmetry": 0.14}, "Pd1": {"Vzz_1e21_V_per_m2": null}, "Pd2": {"Vzz_1e21_V_per_m2": null}, "O1": {"Vzz_1e21_V_per_m2": 6.54, "asymmetry": 0.7, "Vzz_axis": "towards a neighbouring Pd", "isotope": "17O", "quadrupole_coupling_size_MHz": 4.05, "highest_NQR_line_MHz": 1.12}, "O2": {"Vzz_1e21_V_per_m2": -12.8, "asymmetry": 0.0, "Vzz_axis": "at 82° to its shortest bond (to Pd)", "isotope": "17O", "quadrupole_coupling_size_MHz": 7.95, "highest_NQR_line_MHz": 2.38}}}, "ground_state": {"method": "r²SCAN", "program": "dft", "energy_above_hull_meV_per_atom": 31, "magnetic_order": "none"}, "notes_on_the_results": {"notes": ["In 10²¹ V/m², Vzz comes out as −0.77 (asymmetry 0.89) at Pd1 and −13.8 (asymmetry 0.30) at Pd2. That isn't given as a value, since it's what is left of large parts that cancel, on which our codes have disagreed.", "By Löwdin's projections, O1's p orbital along the axis of Vzz holds 1.54 electrons, and the two across it 1.69 each on average; O2's p orbital along the axis of Vzz holds 1.85 electrons, and the two across it 1.54 each on average. These counts move charge from anions to cations, so they compare only between sites with like neighbours, and to about 0.03 electron. In our tests such counts followed large changes of a gradient, but not always those of about 10%.", "Where the asymmetry is near 1, Vzz's sign and axis say little.", "The remaining notes are on the crystal's structure and ground state.", "The crystal lies 31 meV per atom above another structure of this formula, one from the Materials Project in space group P2/m."]}, "run_times": {"this_property": ["r²SCAN single point with electric field gradients (8 atoms, 384 k-points): 18 s on 4 vCPUs (AMD EPYC).", "r²SCAN single point (8 atoms, 384 k-points): 21 s on 4 vCPUs (AMD EPYC).", "Together these used 2.6 vCPU-minutes."]}}